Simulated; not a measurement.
{"formula": "C4H9N7", "space_group": "P2_1/m", "property": "band gap", "method": {"name": "HSE06, without phonons or spin–orbit coupling, but for the values that name the coupling", "program": "dft", "known_error": "In our tests on crystals of molecules or rare-gas atoms, HSE06's gap was 2 to 4.6 eV narrower than our G₀W₀'s and 3.8 narrower than one measured band gap, though 0.3 above one edge of absorption."}, "notes": ["Coordinates of k are in the reciprocal axes of the conventional cell."], "structure": {"cell": {"a": 6.924, "b": 6.603, "c": 7.637, "beta": 96.13}, "sites": [["C", "2e", 0.0812, 0.25, 0.3316], ["C", "2e", 0.2179, 0.25, 0.198], ["C", "4f", 0.1098, 0.6376, 0.7041], ["H", "2e", 0.0095, 0.25, -0.0159], ["H", "2e", 0.1497, 0.25, 0.4658], ["H", "2e", 0.2492, 0.25, 0.9354], ["H", "2e", 0.4533, 0.25, 0.3816], ["H", "2e", 0.5022, 0.25, 0.1583], ["H", "4f", 0.1358, 0.56, 0.8291], ["H", "4f", 0.1598, 0.5618, 0.592], ["N", "2e", 0.1544, 0.25, 0.0287], ["N", "2e", 0.4056, 0.25, 0.2502], ["N", "2e", 0.4565, 0.25, 0.7772], ["N", "2e", 0.5453, 0.25, 0.6329], ["N", "2e", 0.5903, 0.25, 0.9131], ["N", "2e", 0.7343, 0.25, 0.6796], ["N", "2e", 0.7614, 0.25, 0.8526]], "relaxed_in": "r²SCAN+rVV10", "starting_structure": "a measured one from the Crystallography Open Database"}, "values": {"band_gap_eV": 6.46, "gap_type": "indirect", "valence_top_at": "zone-boundary point k = (0.5, 0, −0.5)", "conduction_bottom_at": "zone-boundary point k = (0.5, 0.5, 0)", "least_direct_gap_eV": 6.58, "least_direct_gap_at": "zone-boundary point k = (0.5, 0, −0.5)", "band_gap_with_spin_orbit_eV": 6.46}, "ground_state": {"method": "r²SCAN+rVV10", "program": "dft", "energy_above_hull_meV_per_atom": 237, "band_gap_eV": 5.36, "magnetic_order": "none"}, "notes_on_the_results": {"notes": ["Spin–orbit coupling doesn't change the gap in r²SCAN on this structure, and so is taken not to change HSE06's.", "The remaining notes are on the crystal's structure and ground state.", "Its volume ends 8% smaller than in the measured structure from which it began. The calculation leaves out thermal and zero-point expansion."]}, "run_times": {"this_property": ["HSE06 single point with band energies (40 atoms, 3×3×3 k-mesh, bands at 8 k-points): 19 s on 16 vCPUs (AMD EPYC).", "r²SCAN single point (40 atoms, 36 k-points): 9 s on 4 vCPUs (AMD EPYC).", "r²SCAN single point (40 atoms, 120 k-points): 10 s on 16 vCPUs (AMD EPYC).", "r²SCAN single point with band energies, 2 runs (40 atoms, 36 k-points): 8 s (bands at 35 k-points) and 11 s (bands at 75 k-points) on 16 vCPUs (AMD EPYC).", "r²SCAN+SOC single point with band energies (40 atoms, 36 k-points, with a search for the band edges over many further k-points): 12 s on 16 vCPUs (AMD EPYC).", "Together these used 17 vCPU-minutes.", "Of these, the runs added for a study of the band edges with spin–orbit coupling (methods run: r²SCAN, r²SCAN+SOC) used 12 vCPU-minutes.", "A calculation may also rest on runs that weren't added for it."]}}